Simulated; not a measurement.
{"formula": "Mg3Ga2Cr12Se24", "space_group": "I-4m2", "property": "band gap", "method": {"name": "HSE06, without phonons or spin–orbit coupling", "program": "dft", "known_error": "In our tests on 44 magnetic insulators of 3d metals, HSE06 missed the measured gap, mostly an edge of absorption, by 0.7 eV on average, and was usually too wide."}, "notes": ["Whether the gap is direct is left open, since the calculated cell is nearly 3 copies of a smaller one, whose bands it folds together.", "HSE06 can open a false gap in a magnetic chalcogenide, pnictide or intermetallic compound of V, Cr, Fe, Co or Ni that is really a metal, or make a real gap far too wide: in one of our tests three times the measured one.", "The remaining notes are on the crystal's structure and ground state.", "r²SCAN can choose the wrong magnetic order, or give one to a crystal that really has none."], "caution": "The crystal's structure or ground state is in some doubt; see the notes after the results.", "structure": {"cell": {"a": 7.51, "c": 31.829}, "sites": [["Mg", "2a", 0, 0, 0], ["Mg", "4f", 0, 0.5, 0.084], ["Ga", "4e", 0, 0, 0.3301], ["Cr", "8i", 0.2353, 0, 0.7919], ["Cr", "8i", 0.248, 0, 0.1287], ["Cr", "8i", 0.2483, 0, 0.4574], ["Se", "8i", 0.2239, 0, 0.8703], ["Se", "8i", 0.2278, 0, 0.5372], ["Se", "8i", 0.2325, 0, 0.2068], ["Se", "8i", 0.265, 0, 0.376], ["Se", "8i", 0.2704, 0, 0.7115], ["Se", "8i", 0.2747, 0, 0.0476]], "relaxed_in": "r²SCAN", "starting_structure": "a guess, made by putting other elements into another crystal's structure, and relaxing or resizing it with learned potentials"}, "values": {"band_gap_eV": 1.09, "gap_type": null, "least_direct_gap_eV": null}, "ground_state": {"method": "r²SCAN", "program": "dft", "energy_above_hull_meV_per_atom": 2, "band_gap_eV": 0.61, "magnetic_order": "ferromagnetic"}, "notes_on_the_results": {"notes": ["The remaining notes are on the crystal's structure and ground state.", "The gap depends on the magnetic order: on the k-points of the final runs in r²SCAN, an order with opposed spins at +1.6 meV per Cr has a gap about 0.3 eV wider than the given order's."]}, "run_times": {"this_property": ["HSE06 single point with band energies, 2 runs (41 atoms, 9 k-points, spin-polarised): 2.0 min (bands at 2 k-points) and 3.4 min (bands at 3 k-points) on 32 vCPUs (Intel Xeon).", "PBEsol+U single point, 6 runs (41 atoms, 9 k-points, spin-polarised): 63 s to 2.8 min each on 4 vCPUs (Intel Xeon), summing to 12 min.", "PBEsol+U search for the lowest filling of the orbitals (41 atoms, 9 k-points, spin-polarised, light settings): 3.1 min on 4 vCPUs (Intel Xeon).", "Together these used 3.9 vCPU-hours."]}}